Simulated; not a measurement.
{"formula": "Hf2Fe5AlB2", "space_group": "P4/mbm", "property": "magnetic ground state among collinear orders", "method": {"name": "r²SCAN", "program": "dft", "known_error": "On metals of V to Ni other than oxides and halides in our tests, it told rightly whether a magnet has a net moment or is an antiferromagnet in 82 of 96, made strong magnets' net moments 14% too large on average, and gave moments to 13 of 22 that have no magnetic order. Its competing phases and elements may have used any of our builds. Put on one zero, their energies agreed within 0.13 meV per atom in nine of ten, but about one magnetic run in fifty ended in another state."}, "notes": ["The moments are spins alone, and a site's is that within a sphere whose radius is about 0.4 of its atom's shortest bond.", "A label such as Fe1 counts that element's sites, in the structure's order.", "The values with spin–orbit coupling rest on a further run, with no atom moved and the spins started along c. All the others leave it out.", "Moments that are too large can reverse the polarisation's sign, as they do in iron.", "r²SCAN puts the magnetic metals Cr, Fe and Co too low in energy beside many of their compounds, so one that has been made can seem unstable, most of all where that element is among its competing phases.", "In our tests r²SCAN made most magnetic metals' net moments too large, a few by over half. A weak moment can be several times too large, and even a large one may not be real."], "caution": "Some of these results are doubtful; see the notes after them.", "values": {"magnetic_order": "ferromagnetic", "kind_of_order_is_decided_in_this_method": false, "net_moment_μB_per_formula_unit": 4.8, "magnetisation_T": 0.48, "site_moments_μB": {"Hf": -0.22, "Fe1": 1.04, "Fe2": 1.3, "Al": -0.06, "B": -0.12}, "spin_polarisation_at_fermi_level_percent": -65, "with_spin_orbit": {"sizes_of_spin_moments_μB": {"Hf": 0.22, "Fe": {"from": 1.08, "to": 1.31}}, "net_spin_moment_μB_per_formula_unit": 4.89}, "without_it_on_the_same_k_points": {"sizes_of_spin_moments_μB": {"Hf": 0.22, "Fe": {"from": 1.08, "to": 1.32}}, "net_spin_moment_μB_per_formula_unit": 4.9}, "list_of_orders": [{"order": "parallel spins", "energy_meV_per_magnetic_atom": 0}, {"order": "parallel spins on Fe2 with Fe1 opposed", "energy_meV_per_magnetic_atom": 2.3}, {"order": "spins opposed in half of the Fe1–Fe2 pairs at 2.47 Å, none of the Fe2–Fe2 pairs at 2.84 Å, none of the Fe1–Fe1 pairs at 3.10 Å and none of the Fe2–Fe2 pairs at 3.10 Å", "energy_meV_per_magnetic_atom": 11.7}, {"order": "spins opposed in all of the Fe1–Fe2 pairs at 2.47 Å, all of the Fe2–Fe2 pairs at 2.84 Å, none of the Fe1–Fe1 pairs at 3.10 Å and none of the Fe2–Fe2 pairs at 3.10 Å", "energy_meV_per_magnetic_atom": 46}]}, "structure": {"cell": {"a": 8.642, "c": 3.103}, "sites": [["Hf", "4g", 0.1765, 0.6765, 0], ["Fe", "2c", 0, 0.5, 0.5], ["Fe", "8j", 0.0675, 0.2222, 0.5], ["Al", "2a", 0, 0, 0], ["B", "4g", 0.38, 0.88, 0]], "relaxed_in": "r²SCAN", "starting_structure": "a calculated one from the Alexandria database"}, "ground_state": {"method": "r²SCAN", "program": "dft", "energy_above_hull_meV_per_atom": 164}, "notes_on_the_results": {"notes": ["By their coarse meshes of k-points, the list's energies can be several meV off.", "The polarisation is averaged over about 0.1 eV, and is negative since it favours the minority spin.", "The search of magnetic orders also led to another form, with space group P4/mbm and 11.69 Å³ per atom, which is 4 meV per atom lower. That form is ferromagnetic, with moments of up to 1.86 μB within atomic spheres.", "The magnetic order is undecided, since the lowest states are too close to rank with confidence. One of them has a net moment of 0.1 μB per formula unit, and the values are for another.", "This is the lowest state, but for one that is told of below, found from 18 collinear starts. The list's distances and energies, per Fe, are from rougher runs with fewer k-points, on the structure relaxed from parallel spins. With the two compared states relaxed and with the full k-points, the best other state (spins opposed in none of the Fe1–Fe2 pairs at 2.47 Å, none of Fe2–Fe2 at 2.84 Å and all at 3.10 Å) lies 2.0 meV per Fe higher. The list leaves out further states, from +12.4 up.", "The best other state, which lay at +12.4 meV per Fe in the rougher runs, has relaxed into a structure that differs from the ground state's by a strain of up to 2.0%. A start with parallel spins that is relaxed from there ends in another form, 4 meV per atom below the one whose results are given here. So the difference between the orders holds a change of structure, and isn't only a coupling of the spins."]}}